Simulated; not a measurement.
{"formula": "Ba2YWO6", "space_group": "R-3m", "property": "refractive index and optical absorption", "method": {"name": "r²SCAN+U by independent particles, moved to HSE06's gap, without excitons, local fields, phonons or spin–orbit coupling", "program": "dft", "known_error": "We have no test on magnets, and in our tests on 54 other crystals with direct gaps over 1.2 eV, it missed the refractive index measured below the gap by 3% on average."}, "notes": ["In a magnet one shift for all transitions is crude, and those within an ion's own shell, which colour many such crystals, are missing. If p, d or f levels of W form a band edge, spin–orbit coupling mixes them, which can brighten a weak or forbidden transition, though not one that parity forbids.", "Spin–orbit coupling, which is left out, may change the gap and this spectrum.", "The onsets share the error of HSE06's gap. In our one test on a magnet of a 4d or 5d metal HSE06's gap was about 2 eV wider than the measured one, and in 44 magnetic insulators of 3d metals it missed by 0.7 eV on average.", "The remaining notes are on the crystal's structure and ground state.", "The gap in r²SCAN+U may be too narrow, but a U on Mo or W can also open a gap in a crystal that is really a metal.", "The magnetic orders were compared without spin–orbit coupling, which is strong on W, and can change which is lowest.", "r²SCAN+U can choose the wrong magnetic order, or give one to a crystal that really has none.", "A U can give moments to a compound with one d electron that really has none, as it does the metal SrVO₃, and VO₂, whose ions really pair.", "With a U, an order of the d orbitals can distort a crystal far more than it really does."], "caution": "Some of these results are doubtful; see the notes after them.", "structure": {"cell": {"a": 5.994, "c": 14.393}, "sites": [["Ba", "6c", 0, 0, 0.2511], ["Y", "3a", 0, 0, 0], ["W", "3b", 0, 0, 0.5], ["O", "18h", 0.1581, 0.8419, 0.5769]], "relaxed_in": "r²SCAN+U (U = 3 eV on W)", "starting_structure": "a guess, made by putting other elements into another crystal's structure, and relaxing or resizing it with learned potentials"}, "values": {"refractive_index_at_long_wavelengths": 2.29, "electronic_permittivity": 5.24, "refractive_index_at_589_nm": 2.03, "refractive_index_at_589_nm_by_polarisation": {"across c": 2.02, "along c": 2.04}, "birefringence_at_long_wavelengths": 0.083, "birefringence_at_589_nm": 0.169, "abbe_number": null, "onset_of_direct_absorption_at_1_per_μm_eV": 1.28, "onset_above_band_gap_eV": 0.49, "onset_of_direct_absorption_at_10_per_μm_eV": 1.36, "direct_absorption_at_589_nm_per_μm": 1.1, "efficiency_of_an_ideal_solar_cell_0.5_μm_thick_by_direct_absorption_percent": 14.0}, "ground_state": {"method": "r²SCAN+U", "program": "dft", "energy_above_hull_meV_per_atom": 1, "magnetic_order": "antiferromagnetic"}, "notes_on_the_results": {"notes": ["Every transition is moved down by 0.15 eV, which makes the least direct gap 1.28 eV, as in HSE06. The band gap in HSE06 is 0.78 eV, and without phonons nothing is absorbed between the two.", "The transition across r²SCAN+U's least direct gap is weak: its Kane energy 2|p|²/m is 0.12 eV, as a mean over polarisations (0.02 across c and 0.32 along c). No transition at that point up to 3.0 eV higher has a mean Kane energy of 1 eV. But absorption is strong just above that gap, so the transition across the least direct gap doesn't describe the edge.", "The polarisations' onsets lie close together: their spread, from where one reaches 1 per μm to where all do, is 0.02 eV.", "Up to 8 eV, the mean ε₂, smoothed by 0.1 eV, has peaks of 3.1 at 1.4 eV, 0.27 at 2.6 eV, 5.1 at 5.0 eV and 4.9 at 7.2 eV.", "Light of 589 nm lies above the direct gap, so the index there is the real part of a complex one, which we haven't tested and which can change fast with the wavelength. The mean index rises by 0.1436 from 656 to 486 nm, for an Abbe number of 7.2, which doesn't count, since the crystal absorbs at or near those wavelengths.", "Sunlight (AM1.5G) offers 55.6 mA/cm² above the band gap of 0.78 eV, of which a film 500 nm thick on a mirror, with no reflection at its front, absorbs 31.3 by direct transitions. With only the radiative loss of a perfect absorber with that gap, a film's efficiency would be 14.0%. With so indirect a gap a real film also absorbs with a phonon's help, as silicon does, and could be far more efficient.", "The order of its spins splits polarisations that the given structure makes alike, so the spread of the onsets is unsure, and the birefringence may owe something to that order.", "HSE06 can hold up moments and open a false gap in a compound of a 4d or 5d metal that is really a metal, as many ruthenates and molybdates are.", "The remaining notes are on the crystal's structure and ground state.", "The crystal's relaxation began in space group Fm-3m with 10 atoms in the primitive cell, and didn't keep that symmetry.", "The lowest calculated mixture of competing phases rests on the fitted energy of W, with which that metal's compounds are usually off by 0.1 eV for each of its atoms, and seldom by over 0.3. Alloys and other metal-rich compounds of W are left out in r²SCAN+U, and one of them might lower the mixture."]}, "run_times": {"this_property": ["HSE06 single point with band energies, 2 runs (20 atoms, 24 k-points, bands at 5 k-points, spin-polarised): 58 to 99 s each on 16 vCPUs.", "PBEsol+U single point, 2 runs (20 atoms, 15 k-points, spin-polarised): 7 s each on 4 vCPUs (AMD EPYC).", "PBEsol+U search for the lowest filling of the orbitals (20 atoms, 15 k-points, spin-polarised, light settings): 53 s on 4 vCPUs (AMD EPYC).", "r²SCAN+U single point with independent-particle optics (20 atoms, 200 k-points, 184 bands, k·p interpolation between the k-points, spin-polarised): 2.5 min on 16 vCPUs (Intel Xeon).", "r²SCAN+U single point with independent-particle optics (20 atoms, 200 k-points, 1 k-point for the optics, 67 empty bands, spin-polarised): 38 s on 16 vCPUs (AMD EPYC).", "Together these used 96 vCPU-minutes."]}}